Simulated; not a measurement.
{"formula": "Ti8Nb6Al", "space_group": "R-3", "property": "orbital make-up of the electronic states", "method": {"name": "r²SCAN, with Löwdin's projections of the states", "program": "our DFT code", "known_error": "In our tests on 61 crystals, our DFT code and VASP agreed within 0.05 eV on a centre and 1 point on a share nine times in ten, but another choice of orbitals often changes a share by 10 to 60% of itself, and typically moves a centre by 0.1 eV, or by 0.3 for an early metal's d and 0.7 for a metal's p."}, "notes": ["Our DFT code projects the states on free atoms' orbitals, made orthogonal by Löwdin's method, and our own script averages over energy, so counts and shares are approximate.", "A shell's centre is the mean energy of the middle 80% of its filled states, over all its element's atoms, and its marks are the means around their 10% and 90% points. Its count includes its share of the bonds, so a formally empty shell has one too.", "Energies are from the Fermi level, and states are counted down to −17 eV. A shell may have gaps between its marks, so its centre is a mean and needn't be a level. Weight in a distant band can pull a mark far out, and the centre too.", "Densities of states are of both spins, and are converged to about 5%, except beside narrow peaks and in dips. Those at the Fermi level are averaged over about 0.1 eV, so beside a steep edge they take in its tail.", "The rest of the states lies in shells that aren't named, such as most elements' outer s, or in no orbital, as between the atoms. Most metals' empty p shells aren't projected on, so their neighbours' counts and shares take in part of that weight."], "caution": "The crystal's structure or ground state is in some doubt; see the notes after the results.", "values": {"filled_shells": {"Ti 3d": {"electrons_per_atom": 2.9, "centre_eV": -1.23, "lower_mark_eV": -2.8, "upper_mark_eV": -0.2}, "Nb 4d": {"electrons_per_atom": 4.4, "centre_eV": -1.71, "lower_mark_eV": -3.1, "upper_mark_eV": -0.4}, "Al 3p": {"electrons_per_atom": 2.5, "centre_eV": -2.42, "lower_mark_eV": -4.2, "upper_mark_eV": -0.8}}, "states_at_the_fermi_level_per_eV_per_atom": 0.93, "mean_states_per_eV_per_atom_in_ranges_from_the_fermi_level": {"−1.5 to 0 eV": 1.33, "−0.3 to 0 eV": 1.14, "0 to 0.3 eV": 0.94, "0 to 1.5 eV": 1.06}, "shares_at_the_fermi_level_percent": {"Ti 3d": 56, "Nb 4d": 32, "Al 3p": 1, "the rest": 11}, "states_at_the_fermi_level_per_eV_per_atom_of_its_element": {"Ti 3d": 0.98, "Nb 4d": 0.73, "Al 3p": 0.14}}, "structure": {"cell": {"a": 7.387, "c": 16.62}, "sites": [["Ti", "6c", 0, 0, 0.4197], ["Ti", "18f", 0.0549, 0.2602, 0.1298], ["Nb", "18f", 0.0101, 0.7674, 0.7086], ["Al", "3a", 0, 0, 0]], "relaxed_in": "r²SCAN", "starting_structure": "a calculated one from the Alexandria database"}, "ground_state": {"method": "r²SCAN", "program": "our DFT code", "energy_above_hull_meV_per_atom": 78, "magnetic_order": "antiferromagnetic", "kind_of_order_is_decided_in_this_method": false}, "notes_on_the_results": {"notes": ["Within 1.5 eV of the Fermi level the density of states, per eV and atom and averaged over about 0.1 eV, is highest (1.52) at −0.65 eV. Within 1.5 eV of the Fermi level it is lowest (0.77) at +0.90 eV.", "The remaining notes are on the crystal's structure and ground state.", "The magnetic order is undecided, since the lowest states are too close to rank with confidence. Only some starts reach its moments, and DFT often gives such a metal moments that the real one lacks, so this one's may not be real."]}, "run_times": {"this_property": ["Our DFT code, r²SCAN single point with density of states (30 atoms, 6×6×6 k-mesh, 11×11×11 k-mesh for the density of states, spin-polarised): 4.9 min on 16 vCPUs (AMD EPYC)."]}}